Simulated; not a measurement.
{"film": "amorphous In–Ga–Zn oxide (In:Ga:Zn = 2:1:1)", "defect": "one added H", "method": "Plane-wave PAW DFT in VASP 6.6.1, with the potentials In_d, Ga_d_GW, Zn, O and H, at 450 eV, in a periodic amorphous cell of about 72 metal atoms, made self-consistent at the one k-point (¼, ¼, ¼). Each run begins with a rough one in PBEsol, which in a charged cell gives a BRMIX warning, as it starts from neutral atoms. Every run is a single point at a structure that r²SCAN relaxed in our DFT code, in a cell that a learned potential had quenched. A defect's structure is a minimum from a search about one site. It needn't be the lowest there, nor its charge the stable one. The cell has one defect for about 100 O, and a uniform background cancels any charge. Its O are matched to the perfect film's by the least movement, which also names any vacant site, and a distance from the defect is from the nearest of that site and its H. r²SCAN and LAK are meta-GGAs, and HSE06 is a screened hybrid. A quadrupole coupling, as NMR sees it, is C_Q = eQV_zz/h, where V_zz is the largest principal value in size of the electric field gradient at the nucleus, with the atoms at rest and no spin. η is that tensor's asymmetry, from 0 to 1, and near 1 the sign of C_Q means little. Q is 2.85783 for ²H, −25.58 for ¹⁷O, 772 for ¹¹⁵In, 107 for ⁷¹Ga and 122 for ⁶⁷Zn, in mb (Pyykkö, Mol. Phys. 116, 1328, 2018), the last good to 8%. The cores are frozen, so their polarisation is left out. The atoms described are any H, any hydroxyl's O, the nearest metal to any H on metal and, where electrons are trapped, the nearby metal or pair of metals whose spheres gain most s electrons in r²SCAN. Beside an H, those must also match the metals that hold the electrons in our DFT code. If that leaves no O or no metal, the most changed one is added, which is that within 4 Å whose 1s level the defect moves most, up or down. In, Ga and Zn count as bonded to O within 2.65, 2.35 and 2.5 Å, and to H within 2.45, 2.2 and 2.25, and H to O within 1.3.", "film's_making": "The film is modelled by 8 cubic, periodic and stoichiometric cells of 171 atoms, with no surface and no hydrogen of their own. A learned potential cooled each from a melt, at 10 K/ps from 1,900 to 700 K, at no pressure. r²SCAN relaxed the cells to zero pressure, though a cube keeps a shear stress of about 1 GPa, and aged them: it put a vacancy (neutral, and +2) or a proton at each O, or a hydride beside each metal atom, relaxed, undid that and relaxed again, and kept any form that was over 0.04 eV lower with no O–O or metal–metal bond. A wider search can still find lower ones. A sputtered or ALD film isn't made so, and its structure may differ.", "known_errors": "Against PySCF's r²SCAN with all electrons in 11 small molecules, the gradients at In, Ga and Zn were on average 10 to 12% too small with the usual potentials, and 2 to 4% with semicore ones, which free the next s and p shells. With either they were about 4% too small at O, and 3% too large at H. In four cells of amorphous InGaZnO₄, semicore potentials raised In's by 10%, Ga's by 9% and Zn's by 4%. No value here is corrected for that. In five defects' cells with the usual potentials, a cutoff of 600 eV or four k-points moved an element's in r²SCAN by under 1% on average. No larger cell was tried, and no second code has repeated a film.", "lab_check": "Against seven measured couplings of Zn, Ga and O in crystalline oxides and hydroxides, r²SCAN's median miss was 20%, which misses our bar of 15%, LAK's 20% and HSE06's 18%. r²SCAN's were 20 to 26% too small at three Ga, 43% at the one Zn, and up to 17% too large at three O. With semicore potentials, which we tried afterwards, its median miss was 18%. We found none at In or H, or in a film.", "series": "Quadrupole couplings: added H atoms in amorphous In–Ga–Zn oxide (In:Ga:Zn = 2:1:1)", "cell": {"name": "cell 2, site 107", "atoms_with_no_defect": "In36 Ga18 Zn18 O99", "side_Å": 13.01, "film's_density_g/cm³": 6.1}, "charge": "−1", "hydrogen_is": "a hydroxyl", "atoms_within_4_Å_of_the_defect_or_described_below,_by_their_numbers_in_this_cell,_xyz_in_Å": "H 171: 0.00 0.00 0.00; O 98: 0.73 0.64 0.03; Zn 64: 0.43 1.30 1.89; O 119: -1.23 -2.12 -0.26; O 116: -1.35 0.42 2.08; In 5: 2.34 -0.63 -0.85; O 107: 0.67 -1.38 -2.13; In 6: -1.39 -0.77 -2.17; O 92: 1.61 -2.19 0.37; O 82: -1.05 1.35 -2.37; O 154: -2.85 0.05 -0.67; In 10: 0.91 2.29 -1.63; In 17: -2.45 -1.25 1.27; In 30: -2.33 2.07 -0.64; O 118: -0.51 3.21 -0.21; O 168: 2.45 0.97 -2.16; In 31: 0.45 -3.23 -1.08; O 81: 1.45 0.27 3.24; In 4: 1.56 -1.81 2.68; O 80: 3.74 0.31 0.41; In 23: -0.31 -3.89 3.13", "about_this_form": ["In r²SCAN this form's highest filled level lies over the conduction edge or within 0.3 eV of it, so in a larger cell the band may take its electrons.", "Its H is bonded as at charge +1, and metals nearby trap the two further electrons. Except in Ga-rich films with no In, such forms nearly always lie over their site's form at +1 in HSE06, even with the Fermi level at the conduction edge."], "nuclei": [{"nucleus": "²H of atom 171", "is": "a hydroxyl's H", "neighbours_(and_how_many_O_each_metal_has)": "nearest O at 0.969 and 2.46 Å; its O has Zn at 1.99 Å (4 O), In at 2.23 Å (6 O), In at 2.35 Å (7 O)", "C_Q_MHz": {"r²SCAN": 0.292, "LAK": 0.293, "HSE06": 0.294}, "η": {"r²SCAN": 0.04, "LAK": 0.04, "HSE06": 0.04}}, {"nucleus": "¹⁷O of atom 98", "is": "a hydroxyl's O", "neighbours_(and_how_many_O_each_metal_has)": "Zn at 1.99 Å (4 O), In at 2.23 Å (6 O), In at 2.35 Å (7 O); H at 0.969 Å", "from_the_defect_Å": 0.97, "in_the_perfect_film": "Zn at 1.90 Å (4 O), In at 2.09 Å (6 O), In at 2.15 Å (7 O)", "moved_from_there_Å": 0.2, "in_the_perfect_film_in_r²SCAN": {"C_Q_MHz": 2.53, "η": 0.76}, "C_Q_MHz": {"r²SCAN": -6.93, "LAK": -7.27, "HSE06": -6.88}, "η": {"r²SCAN": 0.43, "LAK": 0.38, "HSE06": 0.44}}, {"nucleus": "¹¹⁵In of atom 4", "is": "a metal with a share of the trapped electrons", "neighbours": "O at 2.16, 2.21, 2.22 and 2.34 Å; nearest metal In at 2.83 Å", "from_the_defect_Å": 3.59, "in_the_perfect_film": "O at 2.11, 2.11, 2.15, 2.18 and 2.24 Å; nearest metal Zn at 2.95 Å", "moved_from_there_Å": 0.3, "s_electrons_gained_in_r²SCAN": 0.16, "in_the_perfect_film_in_r²SCAN": {"C_Q_MHz": -168, "η": 0.78}, "C_Q_MHz": {"r²SCAN": -212, "LAK": -228, "HSE06": -238}, "η": {"r²SCAN": 0.57, "LAK": 0.54, "HSE06": 0.53}}, {"nucleus": "¹¹⁵In of atom 23", "is": "a metal with a share of the trapped electrons", "neighbours": "O at 2.16, 2.18, 2.19, 2.23 and 2.65 Å; nearest metal In at 2.83 Å", "from_the_defect_Å": 5.0, "in_the_perfect_film": "O at 2.06, 2.07, 2.07, 2.20 and 2.36 Å; nearest metal Zn at 2.92 Å", "moved_from_there_Å": 0.38, "s_electrons_gained_in_r²SCAN": 0.05, "in_the_perfect_film_in_r²SCAN": {"C_Q_MHz": 245, "η": 0.52}, "C_Q_MHz": {"r²SCAN": 216, "LAK": 223, "HSE06": 229}, "η": {"r²SCAN": 0.86, "LAK": 0.94, "HSE06": 0.92}}], "other_atoms_within_4_Å": {"columns": "the atom (and its neighbours), its distance from the defect in Å, C_Q in MHz in the perfect film in r²SCAN, the same here in r²SCAN, LAK and HSE06, and η here in r²SCAN", "rows": ["Zn 64 (4 O) 2.33 18.2 -13.5 -13.7 -13.9 0.80", "O 119 (In4) 2.46 -4.31 3.19 3.00 3.31 0.94", "O 116 (InGaZn) 2.51 4.64 4.63 4.33 4.85 0.21", "In 5 (6 O) 2.57 157 317 316 335 0.47", "O 107 (In3Zn) 2.63 -1.65 -2.03 -1.93 -2.12 0.38", "In 6 (6 O) 2.69 143 -123 -122 -128 0.97", "O 92 (In3Ga) 2.74 2.32 1.27 1.21 1.23 0.22", "O 82 (In3Ga) 2.92 -2.33 -2.22 -2.07 -2.32 0.53", "O 154 (In4) 2.93 -2.46 -3.04 -2.85 -3.22 0.34", "In 10 (7 O) 2.96 -121 -168 -168 -177 0.90", "In 17 (6 O, was 4 O) 3.04 308 -177 -177 -186 0.50", "In 30 (5 O) 3.18 231 226 223 237 0.58", "O 118 (In3Ga) 3.26 -3.68 -3.32 -3.17 -3.40 0.48", "O 168 (In2Ga) 3.41 4.74 5.27 4.88 5.54 0.72", "In 31 (6 O) 3.44 274 271 268 285 0.82", "O 81 (InZn3) 3.56 3.62 3.42 3.18 3.60 0.32", "O 80 (In2Zn) 3.77 4.39 4.68 4.23 4.97 0.46"]}, "run_times": ["r²SCAN ground state, with core levels and field gradients, in VASP, 2 runs (171 to 172 atoms): 453 to 487 s each on 16 vCPUs (AMD EPYC).", "LAK ground state, with core levels and field gradients, in VASP (172 atoms): 829 s on 16 vCPUs (Intel Xeon).", "HSE06 ground state, with core levels and field gradients, in VASP (172 atoms): 4,032 s on 16 vCPUs (AMD EPYC)."]}